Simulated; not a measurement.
{"formula": "TlInP2S7", "space_group": "C2", "property": "spin–orbit splittings at the band edges", "method": {"name": "r²SCAN with spin–orbit coupling", "program": "dft", "known_error": "In our tests on 11 semiconductors with no atom heavier than tellurium, r²SCAN's split-off energies were typically 5% under the measured ones (in Carrier and Wei, arXiv:cond-mat/0403409), while its gaps are usually too narrow, and its spin splittings have had only one test against measurement (Sakano et al., arXiv:1205.3005)."}, "notes": ["The bands, and so the gap, were made self-consistent with spin–orbit coupling, with no atom moved.", "Coordinates of k are in the reciprocal axes of the conventional cell.", "The remaining notes are on the crystal's structure and ground state.", "The gap in r²SCAN+rVV10 is typically 20 to 30% too narrow, by our tests."], "values": {"r²SCAN_gap_without_the_coupling_eV": 2.25, "r²SCAN_gap_with_the_coupling_eV": 2.2, "valence_top_at": "near k = (0.25, 0, −0.5)", "conduction_bottom_at": "near k = (0.04, 0, 0)", "valence_spin_splitting_meV": 6, "conduction_spin_splitting_meV": 15, "conduction_spin_splitting_coefficient_α_eV_Å": 0.25}, "structure": {"cell": {"a": 8.727, "b": 9.953, "c": 6.213, "beta": 97.35}, "sites": [["Tl", "2a", 0, 0, 0], ["In", "2b", 0, 0.5977, 0.5], ["P", "4c", 0.1982, 0.2588, 0.5914], ["S", "2b", 0, 0.133, 0.5], ["S", "4c", 0.1419, 0.4209, 0.7606], ["S", "4c", 0.174, 0.6358, 0.1959], ["S", "4c", 0.1969, 0.7873, 0.6747]], "relaxed_in": "r²SCAN+rVV10", "starting_structure": "a guess, made by putting other elements into another crystal's structure, and relaxing or resizing it with learned potentials"}, "ground_state": {"method": "r²SCAN+rVV10", "program": "dft", "energy_above_hull_meV_per_atom": 2, "magnetic_order": "none"}, "notes_on_the_results": {"notes": ["Without the coupling, neither edge is a threefold level that lies clear of the other bands, so no split-off energy is given.", "Spins at the valence edge: the band's two branches lie 6.0 meV apart. The edge lies 0.181 Å⁻¹ from the zone-boundary point k = (0, 0, 0.5), where time reversal makes them meet, and 9.2 meV higher than the band there. That is more than the splitting, so the edge has been moved by something else, and no linear coefficient describes it. Close to that point the band's branches part by 2αk, with α of 0.07 eV Å roughly along [1 0 −3], under 0.05 along [0 1 0], and next to nothing at right angles to both, which doesn't count as the edge's.", "Spins at the conduction edge: the band's two branches lie 15 meV apart. The edge lies 0.030 Å⁻¹ from Γ, where time reversal makes them meet, and 4.4 meV lower than the band there. Near Γ they part by 2αk, with a linear coefficient α of 0.25 eV Å roughly along [1 0 0] and next to nothing across it. The spins keep mostly to one axis, roughly along [3 0 1]. Their component along it makes up 100% of their squared length, with each direction of k weighted by its splitting squared. Rashba's pattern makes up 1% of the spins' squared length, with the same weights."]}, "run_times": {"this_property": ["r²SCAN single point, 2 runs (11 atoms): 5 s (36 k-points) and 11 s (150 k-points) on 4 vCPUs (AMD EPYC).", "r²SCAN single point with band energies (11 atoms, 36 k-points, bands at 101 k-points): 16 s on 16 vCPUs (Intel Xeon).", "r²SCAN single point with band energies (11 atoms, 36 k-points, bands at 24 k-points): 17 s on 4 vCPUs (Intel Xeon).", "r²SCAN+SOC single point with band energies (11 atoms, 36 k-points, with a search for the band edges over many further k-points): 50 s on 16 vCPUs (Intel Xeon).", "Together these used 20 vCPU-minutes."]}}